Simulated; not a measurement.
{"property": "cleavage", "host": "Cu3Pt", "host_structure": "L1₂", "plane": "(1 1 1)", "series": ["The cleavage of L1₂ Cu3Pt", "The cleavage of L1₂ crystals on (1 1 1)"], "definition": "The work of separation is the energy to part the crystal at a cut, per unit area, and so is the sum of the two new faces' energies. The rigid one moves the two sides apart with no atom relaxed, and the traction is its slope with the opening. The cut is the one with the lowest relaxed work that was found in the plane's own cell, and the lowest work also counts any wider cell that was searched. Griffith's toughness is the stress intensity at which a sharp mode-I crack on this plane releases the lowest work, by anisotropic elasticity in plane strain. It is given as a range over the directions of the crack's front. It leaves out lattice trapping and plastic flow, so a ductile metal's real toughness is far higher. The z axis is the plane's normal, so a slab's upper face is (1 1 1).", "method": "r²SCAN in VASP 6.6.1 (a patched build), on 32 atoms that are 17.0 Å thick, in a cell of 5.21 × 5.21 Å at 60°, with about 12.5 Å of vacuum once they're apart. The learned potential PET-MAD ranked 4 cuts of the plane's own cell, and searched the lowest for other forms, in 38 relaxations from shakes and bursts of heat. It searched 1 doubled cell likewise, for reconstructions and stepped cuts, in 129 more. r²SCAN then relaxed the starts that are listed, and every value and structure here is DFT's. No atom was added or removed, and a reconstruction of a longer period would be missed. Proposed forms in which a layer peels off were left out, since in a metastable crystal they begin another phase. So were clean faces on which the search's heat or hard shakes had put an atom on another element's site, or sunk one metal below another, which takes diffusion. The slab's middle, with 8 of its atoms, was held as in the crystal. The rest was relaxed on 36 k-points, and the energy is on 81 k-points, with Methfessel–Paxton smearing of 0.2 eV and, where its faces differ, a dipole correction. A relaxation had that only if the slab has a gap and its two vacuum levels differ by over 1 eV. The closed cell has the same points in the plane, and its cut was opened by lengthening its third vector, with fewer points along that as it opens, which can move the curve's tail by up to 3% of the work. All values are from plane waves to 600 eV and the PAW datasets Cu_GW and Pt_sv_GW. Stresses were corrected for the basis's Pulay stress. Moments, parallel on each face, were tried on any d elements among the atoms that lose bonds. A magnetic state is given if it's over 4 meV lower, so where moments are just setting in, a traction can be too high by a few per cent of the peak. PBEsol, RPBE and r²SCAN+rVV10 repeated the key energies, and the traction at r²SCAN's peak, as single points on its structures, strained to their own lattices, but for r²SCAN+rVV10, which is on r²SCAN's. The other functionals had the starting moments of r²SCAN's magnetic states, and tried no others. Bader's charges are from critic2. Neighbours are listed out to 3.18 Å, or to 1.22 times the nearest one's distance if that is more, and gaps are those on the k-mesh. There is no spin–orbit coupling, zero-point motion or temperature.", "known_errors": "The main method missed its check against published measurements, most of them taken from abstracts or at second hand: Griffith's toughness was off by 64% (1.3 MPa√m) at the median of 12 measured planes of metallic crystals, and too low in 9, as plastic flow adds to the real one, and the order was right in 60% of the pairs whose measurements differ by over 30%. The plane of lowest toughness was one that is seen to cleave most readily in 36 of 47 crystals. In a sample of planes, a finer k-mesh or a thicker slab moved the work by under 1%, but by 3% where a face reconstructs deeply. Single points in a second code, our DFT code, on the same structures gave most works within 2%, and all within about 4%. With dispersion a slab still attracts its images: twice the vacuum raised such functionals' works by up to 0.013 J/m², which is 3% of a layered crystal's. A harder search of the wider cells was then added wherever a wider form competes, except in metallic elements, but such a plane may have a still lower one. The traction is that of the cut of the lowest rigid work, and on the learned potential another cut's peak is over 10% lower in 4% of planes.", "rigid_work_of_separation_J_per_m2": {"r2SCAN": 3.23, "PBEsol": 3.44, "RPBE": 2.34, "r2SCAN+rVV10": 3.88}, "relaxed_work_of_separation_J_per_m2": {"r2SCAN": 3.21, "PBEsol": 3.43, "RPBE": 2.33, "r2SCAN+rVV10": 3.85}, "agreement_on_the_lowest_work": "The methods span 1.52 J/m², or 47% of their mean size.", "peak_traction_GPa": {"r2SCAN": 23.8, "PBEsol": 26.0, "RPBE": 19.3, "r2SCAN+rVV10": 25.8}, "agreement_on_the_traction": "The methods span 6.7 GPa, or 28% of their mean size.", "opening_at_the_peak_r2SCAN_ang": 0.45, "Griffith_toughness_r2SCAN_MPa_sqrt_m": [0.78, 0.8], "stiffness_along_the_normal_r2SCAN_GPa": 307, "cut": {"bonds_broken_in_the_cell": "6 Cu–Pt of 2.60 Å, 6 Cu–Cu of 2.60 Å", "outermost_atoms": "3 Cu + 1 Pt on both faces", "gap_between_its_atomic_planes_ang": 2.13, "bonds_broken_per_nm2": 51.1, "rigid_work_per_broken_bond_r2SCAN_eV": 0.39}, "perfect_crystal_r2SCAN": {"space_group": "Pm-3m (221)", "conventional_cell_to_which_the_indices_refer": {"a_ang": 3.682}, "atoms": [{"element": "Cu", "neighbours_ang": "8 Cu at 2.603, 4 Pt at 2.603", "bader_charge_e": 0.22}, {"element": "Pt", "neighbours_ang": "12 Cu at 2.603", "bader_charge_e": -0.67}]}, "rigid_opening_r2SCAN": {"columns": ["opening_ang", "energy_J_per_m2", "traction_GPa"], "rows": ["0 | 0.0 | -0.05", "0.15 | 0.121 | 14.7", "0.3 | 0.401 | 21.8", "0.45 | 0.747 | 23.8", "0.6 | 1.101 | 23.1", "0.8 | 1.537 | 20.3", "1.05 | 1.989 | 15.8", "1.4 | 2.447 | 10.7", "1.9 | 2.84 | 5.6", "2.6 | 3.092 | 2.12", "3.6 | 3.2 | 0.51", "apart | 3.228 | –"]}, "starts_on_the_coarser_mesh_r2SCAN": [{"start": "the rigid cut", "work_J_per_m2": 3.21, "ended": "as the one given"}, {"start": "a shake of the best", "work_J_per_m2": 3.21}], "relaxed_slab_r2SCAN": {"work_function_eV": 5.0, "outermost_atoms_of_either_face": [{"element": "Cu", "depth_ang": 0.0, "moved_outwards_ang": -0.02, "moved_sideways_ang": 0.03, "neighbours_ang": "2 Cu at 2.559, 2 Cu at 2.578, 3 Pt at 2.604, 2 Cu at 2.648", "bader_charge_e": 0.18}, {"element": "Pt", "depth_ang": 0.01, "moved_outwards_ang": -0.03, "moved_sideways_ang": 0.0, "neighbours_ang": "3 Cu at 2.580, 6 Cu at 2.603", "bader_charge_e": -0.65}, {"element": "Cu", "depth_ang": 2.1, "moved_outwards_ang": 0.0, "moved_sideways_ang": 0.0, "neighbours_ang": "2 Cu at 2.578, 1 Pt at 2.580, 3 Pt at 2.600, 6 Cu at 2.604", "bader_charge_e": 0.25}, {"element": "Pt", "depth_ang": 2.11, "moved_outwards_ang": 0.0, "moved_sideways_ang": 0.0, "neighbours_ang": "12 Cu at 2.603", "bader_charge_e": -0.64}], "structure": {"cell_ang": [[5.207, 0.0, 0.0], [2.603, 4.509, 0.0], [0.0, 0.0, 27.4]], "atoms_ang": ["Cu 1.279 -0.739 6.269", "Cu 0.000 1.477 6.269", "Cu -1.279 -0.739 6.269", "Pt 2.603 1.503 6.277", "Cu 3.907 0.751 8.372", "Cu 2.603 3.008 8.372", "Cu 1.300 0.751 8.372", "Pt 5.207 3.006 8.379", "Cu 6.508 2.255 10.499", "Cu 5.207 4.508 10.499", "Cu 3.906 2.255 10.499", "Pt 7.810 4.509 10.488", "Cu 9.112 3.758 12.627", "Cu 7.810 6.012 12.627", "Cu 6.508 3.758 12.627", "Pt 10.413 6.012 12.627", "Cu 11.715 5.261 14.753", "Cu 10.413 7.515 14.753", "Cu 9.112 5.261 14.753", "Pt 13.017 7.515 14.753", "Cu 14.319 6.763 16.880", "Cu 13.017 9.019 16.880", "Cu 11.714 6.763 16.880", "Pt 15.620 9.018 16.892", "Cu 16.920 8.268 19.007", "Cu 15.620 10.519 19.007", "Cu 14.320 8.268 19.007", "Pt 18.223 10.521 19.001", "Cu 19.547 9.757 21.111", "Cu 18.223 12.050 21.111", "Cu 16.900 9.757 21.111", "Pt 20.827 12.024 21.103"]}}, "run_times": ["r²SCAN relaxation of the crystal, in VASP (4 atoms): 344 s on 16 vCPUs (AMD EPYC).", "a search of cuts and their faces on the learned potential PET-MAD (32 atoms): 118 s on 16 vCPUs (Intel Xeon).", "r²SCAN relaxation of a slab, in VASP (32 atoms): 733 s on 32 vCPUs (AMD EPYC).", "r²SCAN trial of moments, in VASP (32 atoms): 1,128 s on 32 vCPUs (Intel Xeon).", "r²SCAN relaxation of a slab, from a shake, in VASP (32 atoms): 3,541 s on 32 vCPUs (Intel Xeon).", "r²SCAN single point of the closed cell, in VASP (32 atoms): 759 s on 32 vCPUs (Intel Xeon).", "r²SCAN single point of a slab, in VASP, 2 runs (32 atoms): 769 to 1,673 s each on 32 vCPUs (AMD EPYC).", "r²SCAN single point of a partly opened cut, in VASP, 10 runs (32 atoms): 559 to 1,561 s each on 32 vCPUs (AMD EPYC, Intel Xeon).", "PBEsol relaxation of the crystal, in VASP (4 atoms): 61 s on 16 vCPUs (AMD EPYC).", "PBEsol single point of the closed cell, in VASP (32 atoms): 276 s on 32 vCPUs (Intel Xeon).", "PBEsol single point of a slab, in VASP, 2 runs (32 atoms): 491 to 521 s each on 32 vCPUs (AMD EPYC).", "PBEsol single point of a partly opened cut, in VASP (32 atoms): 362 s on 32 vCPUs (Intel Xeon).", "RPBE relaxation of the crystal, in VASP (4 atoms): 54 s on 16 vCPUs (Intel Xeon).", "RPBE single point of the closed cell, in VASP (32 atoms): 391 s on 32 vCPUs (Intel Xeon).", "RPBE single point of a slab, in VASP, 2 runs (32 atoms): 426 to 543 s each on 32 vCPUs (AMD EPYC).", "RPBE single point of a partly opened cut, in VASP (32 atoms): 511 s on 32 vCPUs (AMD EPYC).", "r²SCAN+rVV10 single point of the closed cell, in VASP (32 atoms): 573 s on 32 vCPUs (AMD EPYC).", "r²SCAN+rVV10 single point of a slab, in VASP, 2 runs (32 atoms): 549 to 695 s each on 32 vCPUs (AMD EPYC).", "r²SCAN+rVV10 single point of a partly opened cut, in VASP (32 atoms): 1,063 s on 32 vCPUs (AMD EPYC).", "a search of faces in a wider cell on the learned potential PET-MAD (64 atoms): 654 s on 16 vCPUs (Intel Xeon).", "r²SCAN phonons and stiffness of the unstrained crystal, in VASP (32 atoms): 2,851 s on 32 vCPUs (AMD EPYC)."]}